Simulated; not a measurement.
{"formula": "Ba3Cu4Al2", "space_group": "C2/m", "property": "optical response and colour of a metal", "method": {"name": "r²SCAN", "program": "dft", "known_error": "In our tests on 21 metals, its reflectance near 633 nm missed the measured one by 4 percentage points in the median, but by 19 to 28 in copper, TiN and AuAl₂, and in an earlier test by 38 in VN."}, "notes": ["The spectrum is that of independent particles, without local fields or spin–orbit coupling. The free electrons' damping isn't calculated, but taken as 0.1 eV. The transitions between bands are smeared by 0.1 eV, and their lifetimes, which would smooth peaks and dips, are left out.", "A reflectance is a flat surface's at normal incidence, and the colour is that of its mirror reflection in daylight. They and ε are means over polarisations. The film is free-standing and has that mean ε, and the sunlight is AM1.5G. The sphere is far smaller than the wavelength, and a value for a range is a mean over photon energy. The dip is the lowest clear local minimum from 390 to 750 nm, and its place is only rough.", "r²SCAN puts the filled d bands of Cu too high, so any transitions from them begin too low, in a true metal by some tenths of an eV.", "The lowest plasmon is taken as the first energy at which ε₁ rises through zero with an ε₂ under 2, or under 5 if that zero is sharp. The strongest peak of energy loss can lie far higher. Over 8 eV ε₁ often grazes zero, so the plasmon can be many eV wide, and another zero could have counted. Its energy hasn't been tested against measurement."], "values": {"unscreened_plasma_energy_of_free_electrons_eV": 3.05, "least_unscreened_plasma_energy_over_polarisations_eV": 1.56, "polarisation_of_plasmon_and_onset": "in the direction in which the crystal conducts best", "lowest_plasmon_eV": 9.07, "interband_onset_eV": null, "reflectance_percent": {"450 nm": 50, "550 nm": 60, "633 nm": 59, "650 nm": 59}, "permittivity_at_633_nm": {"ε1": -5.6, "ε2": 12}, "dip_in_reflectance": {"wavelength_nm": 400, "reflectance_percent": 33}, "interband_ε2": {"0.5 eV": 66, "0.75 eV": 40, "1 eV": 30, "1.25 eV": 24, "1.5 eV": 18, "2 eV": 12, "3 eV": 5.4, "5 eV": 4.0}, "plasmonic_quality_−ε1/ε2_at_633_nm": 0.46, "colour_CIELAB": {"L*": 81, "a*": -4, "b*": 9, "C*": 10}, "sunlight_absorbed_by_an_opaque_piece_percent": 40, "daylight_through_a_10_nm_film_percent": 39, "width_of_hyperbolic_range_eV": 0.0, "absorption_of_a_small_sphere_in_water_um2_per_um3": {"400 to 700 nm": 32, "700 to 1350 nm": 5.5}, "mean_interband_ε2_from_800_to_2500_nm": 33}, "structure": {"cell": {"a": 11.759, "b": 4.341, "c": 9.346, "beta": 99.85}, "sites": [["Ba", "2a", 0, 0, 0], ["Ba", "4i", 0.3875, 0, 0.6104], ["Cu", "4i", 0.1241, 0, 0.6933], ["Cu", "4i", 0.2576, 0, 0.931], ["Al", "4i", 0.3094, 0, 0.2028]], "relaxed_in": "r²SCAN", "starting_structure": "a calculated one from the Alexandria database"}, "ground_state": {"method": "r²SCAN", "program": "dft", "energy_above_hull_meV_per_atom": 44, "magnetic_order": "none"}, "notes_on_the_results": {"notes": ["The free electrons' plasma energy is 3.05 eV (4.5 along b, 2.4 at 21° from c and 1.6 at 11° from a). The plasmon is given for light polarised in the direction in which the crystal conducts best. That polarisation's ε₁ first rises through zero at 3.02 eV, but with an ε₂ of 3.9 that is too damped to count as a plasmon. With such a loss a zero counts only if its width is under a fifth of its energy, and this one's width is 0.66 eV. The lowest zero that is sharp, or has little loss, is the plasmon at 9.07 eV.", "Up to 8 eV, the mean ε₂ of the transitions between bands has a local peak of 7.8 at 3.5 eV. For light polarised in the direction in which the crystal conducts best, the ε₂ of the transitions between bands is already over 1 at 0.3 eV, the lowest energy that is looked at, so no onset is given. A clear window, in which it stays under 1 just above the plasmon, is looked for only where the plasmon lies under 5 eV.", "At 633 nm, by axis, ε is −11 + 15i at 34° from c, −9.7 + 9.0i along b and 3.3 + 13i at 24° from a. Depending on the polarisation, the reflectance runs from 43 to 68%, a contrast of 26 points by the unrounded values.", "Between 0.5 and 5 eV, a small sphere of it in water absorbs with its most prominent peak at 2.80 eV, where its cross-section for each volume is 57 μm² per μm³ and ε is −2.5 + 3.5i for the polarisation that absorbs most. By 5 eV that cross-section has risen further, to 117. The sphere's plasmon needs ε₁ near −3.5 and a small ε₂.", "From 0.3 eV, the lowest energy that is looked at, to 2.49 eV, ε₁ is negative for one polarisation and positive for another, and that is the widest of several such stretches. But to count as hyperbolic it has to be larger in size than ε₂ in both, and no such range is 0.05 eV wide. Within that stretch it comes nearest at 1.16 eV, where ε is −24 + 19i along b and 7.5 + 15i at 23° from a."]}, "run_times": {"this_property": ["r²SCAN single point with independent-particle optics (9 atoms, 288 k-points, 144-point k-mesh for the optics, 137 bands, k·p interpolation between the k-points): 41 s on 16 vCPUs (AMD EPYC)."]}}